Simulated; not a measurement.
{"formula": "NaPrW2O8", "space_group": "C2/m", "property": "refractive index and optical absorption", "method": {"name": "r²SCAN by independent particles, moved to HSE06's gap, without excitons, local fields, phonons or spin–orbit coupling", "program": "our DFT code", "known_error": "We have no test with 4f electrons held in the core, and in our tests on 54 other crystals with direct gaps over 1.2 eV, it missed the refractive index measured below the gap by 3% on average."}, "notes": ["If p, d or f levels of W form a band edge, spin–orbit coupling mixes them, which can brighten a weak or forbidden transition, though not one that parity forbids, and can shrink the spread between polarisations. The 4f electrons of Pr are held in the core, so every transition from or to them is missing, and the real crystal can absorb light below these onsets.", "The onsets share the error of HSE06's gap. In our tests on 35 oxides of early transition metals to which it gave over 4 eV, HSE06's gap was always wider than the measured one, mostly an edge of absorption, by 1.0 eV on average.", "Coordinates of k are in the reciprocal axes of the conventional cell.", "The remaining notes are on the crystal's structure and ground state.", "Pr is calculated as trivalent, with its 4f electrons held in the core, so their moment and levels are left out. Its PAW file is pslibrary's, regenerated with an added f projector that was set by agreement with VASP.", "Pr's filled 4f level can really lie above the anions' bands, and narrow the gap greatly.", "The gap in r²SCAN is usually too narrow, unless a real 4f level lies inside it.", "The ground state's values with spin–orbit coupling are our DFT code's without it, plus the changes that VASP finds in r²SCAN, since our DFT code can't add it with our PAW files that hold 4f electrons in the core."], "caution": "Some of these results are doubtful; see the notes after them.", "values": {"refractive_index_at_long_wavelengths": 2.02, "electronic_permittivity": 4.06, "refractive_index_at_589_nm": 2.06, "refractive_index_at_589_nm_by_polarisation": {"nearly perpendicular to the ab plane": 2.04, "along b": 2.06, "at 4° from a": 2.09}, "birefringence_at_long_wavelengths": 0.041, "birefringence_at_589_nm": 0.046, "abbe_number": 31, "onset_of_direct_absorption_at_1_per_μm_eV": 5.42, "onset_above_band_gap_eV": 0.21, "onset_of_direct_absorption_at_10_per_μm_eV": 5.57, "direct_absorption_at_589_nm_per_μm": 0, "efficiency_of_an_ideal_solar_cell_0.5_μm_thick_by_direct_absorption_percent": 0.0}, "structure": {"cell": {"a": 10.196, "b": 10.968, "c": 7.373, "beta": 127.48}, "sites": [["Na", "4i", 0.2061, 0, 0.5129], ["Pr", "4g", 0, 0.1974, 0], ["W", "4h", 0, 0.3375, 0.5], ["W", "4i", 0.2908, 0, 0.0339], ["O", "4i", 0.0642, 0, 0.8707], ["O", "4i", 0.484, 0, 0.6652], ["O", "8j", 0.0502, 0.2385, 0.3613], ["O", "8j", 0.1797, 0.3752, 0.0912], ["O", "8j", 0.2209, 0.3785, 0.746]], "relaxed_in": "r²SCAN", "starting_structure": "a guess, made by putting other elements into another crystal's structure, and relaxing or resizing it with learned potentials"}, "ground_state": {"method": "r²SCAN", "program": "our DFT code", "energy_above_hull_meV_per_atom": 0, "magnetic_order_without_4f_moments": "none"}, "notes_on_the_results": {"notes": ["Every transition is moved up by 1.09 eV, which makes the least direct gap 5.22 eV, as in HSE06. That is also its band gap, to within 0.02 eV.", "The transition across r²SCAN's least direct gap, at a point near k = (0, 0.46, 0), is weak: its Kane energy 2|p|²/m is 0.03 eV, as a mean over polarisations. The first transition at that point whose mean Kane energy is 1 eV or more lies 0.63 eV higher.", "Some polarisation reaches 1 per μm at 5.34 eV, and at 5.44 eV all of them do, a spread of 0.11 eV. The first polarisation lies at 55° from a and the last along b, 90° apart.", "Up to 12 eV, the mean ε₂, smoothed by 0.1 eV, has peaks of 7.8 at 6.6 eV and 5.1 at 10.2 eV.", "Spin–orbit coupling, which is left out, narrows the least direct gap by an estimated 0.06 eV, and may move the onsets by as much."]}, "run_times": {"this_property": ["Our DFT code, HSE06 single point with band energies (24 atoms, 16 k-points, bands at 6 k-points): 3.0 min on 16 vCPUs (Intel Xeon).", "Our DFT code, r²SCAN single point with independent-particle optics (24 atoms, 60 k-points, 197 bands, k·p interpolation between the k-points): 2.5 min on 4 vCPUs (Intel Xeon).", "Our DFT code, r²SCAN single point with independent-particle optics (24 atoms, 60 k-points, 1 k-point for the optics, 72 empty bands): 57 s on 4 vCPUs (Intel Xeon).", "Together these used 63 vCPU-minutes."]}}